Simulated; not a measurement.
{"material": "amorphous Y₀.₆Mg₀.₄O₁.₃ on GaN", "family": "amorphous insulators on GaN and silicon carbide", "design": {"channel": "GaN", "host": "Y", "guest": "Mg", "share": 0.4, "nitrogen": 0}, "what": "one cell of amorphous Y₀.₆Mg₀.₄O₁.₃", "formula": "Mg19Y28O61", "method": "Quenched from the melt with the learned potential PET-MAD, which also gave the vibrations, and relaxed with its cell in r²SCAN (our DFT code). The gap with vibrations is from one snapshot, so its difference from the gap at rest is noisy. A gap is at Γ. It passes over one filled level for every 20 anions, and up to as many empty ones that are spread over fewer than ten atoms. The optical permittivity is from r²SCAN in VASP.", "check_against_measurements": {"summary": "Barriers for holes were compared with 18 photoemission values from three groups, mostly of simple oxides on GaN. A change of insulator within one group's values was 0.63 eV off, against 1.03 eV for predicting no change, but among the metal oxides alone it was hardly better than predicting no change. Barriers for electrons failed the same check (1.6 eV off, no better than no change), and oxynitrides, the interface's own dipole and the other properties are unchecked.", "properties": {"barrier for holes": {"bar": "missed, with an error in a change of 0.63 eV, where 0.5 was allowed and predicting no change gives 1.03", "least_change_taken_as_resolved": "0.65 eV"}}, "failed": {"barrier for electrons": "an error in a change of 1.63 eV, against a bar of 0.50 and 1.60 for predicting no change"}}, "known_limit": "Against 12 measured cases on GaN and SiC, ten of this method's conduction edges were within about 0.8 eV, as often high as low. MgO's was about 3 eV too low, and that of an oxide of Al and Ti 1.5 eV too high. So a change in the barrier for electrons between insulators was no better than predicting none.", "caveats": ["By our own rule, a cell is partly crystallised if its cations' strongest Bragg peak is over half a perfect crystal's. Glassy ones have 0.15 to 0.4 of it, and some lie between.", "The hybrid's gaps of these glasses can miss those of real films by about 2 eV either way. Silica's is 9.9 eV against a measured 8.9 (Afanas'ev and Stesmans, 2000), and MgO's barriers on GaN are 2.3 eV for holes and 0.1 for electrons, against a measured 1.2 and 2.8 (Supardan and colleagues, 2019)."], "quench_ps": 14.1, "partly_crystallised": false, "density_g_cm3": 4.44, "optical_permittivity_zz": 3.537, "gap_ev": {"r2scan": 3.916, "hse06": 4.889, "dielectric_dependent_pbe0": 5.917, "dielectric_dependent_pbe0_with_vibrations": 5.591}, "cations": {"Mg": {"anions_around": 4.789, "median_bond_angstrom": 2.052}, "Y": {"anions_around": 6.536, "median_bond_angstrom": 2.294}}, "largest_force_left_ev_angstrom": 0.042, "structure_from_learned_potential": {"lattice_angstrom": [[11.419, 0.0, 0.0], [0.0, 11.419, 0.0], [0.0, 0.0, 11.419]], "sites_fractional": [["Y", 0.2101, 0.9403, 0.4516], ["Mg", 0.5345, 0.1687, 0.096], ["Y", 0.9836, 0.8865, 0.2496], ["O", 0.6309, 0.9413, 0.4078], ["Mg", 0.2155, 0.4565, 0.4615], ["O", 0.8537, 0.5365, 0.4277], ["Mg", 0.502, 0.6679, 0.1006], ["Y", 0.6901, 0.9953, 0.2347], ["O", 0.8684, 0.7413, 0.1453], ["O", 0.6001, 0.8268, 0.163], ["O", 0.3802, 0.786, 0.0061], ["Y", 0.364, 0.8579, 0.8314], ["O", 0.4016, 0.9804, 0.4933], ["O", 0.7169, 0.6443, 0.6887], ["O", 0.0178, 0.7171, 0.6538], ["O", 0.3949, 0.6879, 0.7312], ["Y", 0.7652, 0.5422, 0.8523], ["Y", 0.2406, 0.9073, 0.0869], ["Mg", 0.5095, 0.9174, 0.0348], ["Y", 0.6996, 0.5113, 0.548], ["Mg", 0.8597, 0.0768, 0.7121], ["Mg", 0.3246, 0.4278, 0.1684], ["O", 0.5385, 0.4837, 0.7979], ["O", 0.1914, 0.1067, 0.5905], ["Y", 0.9828, 0.6816, 0.4725], ["O", 0.1049, 0.7959, 0.3836], ["O", 0.1581, 0.7124, 0.8936], ["Mg", 0.4017, 0.8262, 0.5845], ["Y", 0.4662, 0.615, 0.3835], ["O", 0.2148, 0.2874, 0.1536], ["O", 0.5078, 0.4814, 0.5199], ["O", 0.8698, 0.157, 0.5701], ["O", 0.2385, 0.4674, 0.8677], ["O", 0.4586, 0.3071, 0.1876], ["O", 0.7274, 0.3689, 0.9374], ["Y", 0.2079, 0.6634, 0.2734], ["O", 0.0726, 0.0454, 0.3584], ["Y", 0.0292, 0.1775, 0.4869], ["O", 0.6582, 0.6212, 0.999], ["Y", 0.7582, 0.6266, 0.2702], ["Y", 0.6114, 0.9925, 0.7502], ["O", 0.3489, 0.7557, 0.4425], ["O", 0.8657, 0.0391, 0.198], ["O", 0.9613, 0.2318, 0.0378], ["O", 0.8779, 0.9564, 0.9444], ["Y", 0.0552, 0.0769, 0.9424], ["Y", 0.6107, 0.2981, 0.7928], ["O", 0.8697, 0.7048, 0.8968], ["O", 0.2457, 0.8607, 0.6615], ["O", 0.419, 0.0437, 0.7782], ["O", 0.8565, 0.797, 0.3872], ["Mg", 0.4217, 0.499, 0.6675], ["Y", 0.3259, 0.1517, 0.236], ["O", 0.3774, 0.3159, 0.7093], ["O", 0.0118, 0.0157, 0.7581], ["O", 0.6389, 0.0258, 0.0443], ["O", 0.5829, 0.1463, 0.602], ["O", 0.3892, 0.0544, 0.061], ["O", 0.098, 0.0283, 0.1184], ["O", 0.9495, 0.2742, 0.3239], ["Y", 0.1951, 0.6691, 0.712], ["Mg", 0.568, 0.7053, 0.7606], ["Y", 0.7452, 0.8045, 0.0085], ["O", 0.3318, 0.4792, 0.3358], ["Mg", 0.5364, 0.0805, 0.4401], ["Y", 0.382, 0.1481, 0.61], ["Mg", 0.7276, 0.2396, 0.5593], ["O", 0.2184, 0.9773, 0.8961], ["O", 0.3897, 0.2107, 0.4229], ["O", 0.7312, 0.1364, 0.8139], ["O", 0.6818, 0.3156, 0.4144], ["O", 0.4815, 0.264, 0.9442], ["O", 0.7366, 0.3743, 0.6715], ["Mg", 0.4061, 0.4159, 0.8959], ["Y", 0.6036, 0.4243, 0.0865], ["Mg", 0.8605, 0.3768, 0.0474], ["Y", 0.7127, 0.8219, 0.5261], ["O", 0.5756, 0.5436, 0.2379], ["O", 0.5568, 0.8411, 0.6437], ["O", 0.1788, 0.5421, 0.1065], ["Y", 0.4539, 0.8771, 0.3157], ["O", 0.1781, 0.2241, 0.8749], ["O", 0.7931, 0.455, 0.182], ["O", 0.643, 0.6715, 0.4306], ["O", 0.9627, 0.4805, 0.9619], ["O", 0.6963, 0.2366, 0.1422], ["Mg", 0.3451, 0.1399, 0.9114], ["Mg", 0.7837, 0.3076, 0.2772], ["Mg", 0.0056, 0.1494, 0.2103], ["Y", 0.1229, 0.3691, 0.0073], ["O", 0.0946, 0.3524, 0.5313], ["O", 0.0953, 0.5508, 0.384], ["O", 0.5168, 0.0774, 0.2637], ["O", 0.5731, 0.8487, 0.8811], ["O", 0.7883, 0.9208, 0.6816], ["O", 0.2535, 0.5115, 0.6182], ["Mg", 0.2811, 0.614, 0.9798], ["Mg", 0.174, 0.003, 0.7248], ["O", 0.2906, 0.9589, 0.2717], ["O", 0.1142, 0.7762, 0.1472], ["Mg", 0.9827, 0.4234, 0.3994], ["Y", 0.5001, 0.3502, 0.3702], ["Y", 0.0161, 0.6567, 0.0236], ["Y", 0.93, 0.8379, 0.7763], ["Y", 0.7874, 0.1275, 0.0008], ["Y", 0.1928, 0.35, 0.7152], ["O", 0.4188, 0.5154, 0.0399], ["O", 0.3894, 0.7135, 0.2267]]}, "structure_after_r2scan": {"lattice_angstrom": [[11.458, 0.042, -0.279], [0.042, 11.219, -0.035], [-0.279, -0.035, 11.432]], "sites_fractional": [["Y", 0.2162, 0.9432, 0.446], ["Mg", 0.5428, 0.152, 0.1165], ["Y", 0.9953, 0.9002, 0.2278], ["O", 0.6327, 0.9382, 0.4298], ["Mg", 0.207, 0.4586, 0.453], ["O", 0.8491, 0.5514, 0.4278], ["Mg", 0.4968, 0.6603, 0.1003], ["Y", 0.7145, 0.9599, 0.263], ["O", 0.8714, 0.7469, 0.1463], ["O", 0.6045, 0.805, 0.1762], ["O", 0.3785, 0.7783, 0.9989], ["Y", 0.3682, 0.8641, 0.828], ["O", 0.4036, 0.9801, 0.4985], ["O", 0.7113, 0.6414, 0.6841], ["O", 0.015, 0.7216, 0.6416], ["O", 0.3871, 0.6904, 0.7278], ["Y", 0.7626, 0.5336, 0.8472], ["Y", 0.249, 0.9035, 0.0825], ["Mg", 0.5159, 0.9082, 0.0445], ["Y", 0.7016, 0.5084, 0.542], ["Mg", 0.8581, 0.074, 0.7161], ["Mg", 0.3188, 0.4247, 0.1642], ["O", 0.5394, 0.4944, 0.7974], ["O", 0.1923, 0.1382, 0.6065], ["Y", 0.9766, 0.7, 0.4574], ["O", 0.101, 0.8081, 0.3716], ["O", 0.1336, 0.7183, 0.8856], ["Mg", 0.397, 0.8191, 0.5863], ["Y", 0.4611, 0.6105, 0.3809], ["O", 0.2015, 0.2842, 0.1525], ["O", 0.5095, 0.4768, 0.5174], ["O", 0.8682, 0.1514, 0.5709], ["O", 0.2292, 0.4796, 0.8528], ["O", 0.4483, 0.2944, 0.1854], ["O", 0.7245, 0.3673, 0.9386], ["Y", 0.2072, 0.6678, 0.2727], ["O", 0.0953, 0.0669, 0.354], ["Y", 0.0224, 0.1835, 0.4847], ["O", 0.658, 0.6164, 0.0106], ["Y", 0.7433, 0.6302, 0.2597], ["Y", 0.6148, 0.9872, 0.7523], ["O", 0.3425, 0.7526, 0.439], ["O", 0.87, 0.0505, 0.2052], ["O", 0.963, 0.2339, 0.0389], ["O", 0.8964, 0.9536, 0.9566], ["Y", 0.0592, 0.0813, 0.9422], ["Y", 0.6088, 0.2922, 0.7939], ["O", 0.8612, 0.7032, 0.8944], ["O", 0.2428, 0.8698, 0.6565], ["O", 0.4262, 0.0502, 0.7796], ["O", 0.8412, 0.8202, 0.3763], ["Mg", 0.4218, 0.4941, 0.6589], ["Y", 0.321, 0.1496, 0.2353], ["O", 0.3817, 0.3206, 0.7138], ["O", 0.0136, 0.0173, 0.7601], ["O", 0.6562, 0.002, 0.0645], ["O", 0.5864, 0.1516, 0.6105], ["O", 0.3996, 0.048, 0.062], ["O", 0.1084, 0.0314, 0.119], ["O", 0.9479, 0.2792, 0.3233], ["Y", 0.1903, 0.6629, 0.71], ["Mg", 0.5613, 0.691, 0.7622], ["Y", 0.7433, 0.8018, 0.0057], ["O", 0.3237, 0.4769, 0.3318], ["Mg", 0.54, 0.0807, 0.4456], ["Y", 0.3865, 0.1515, 0.6098], ["Mg", 0.7292, 0.2413, 0.5661], ["O", 0.2258, 0.9833, 0.8956], ["O", 0.3967, 0.2077, 0.4202], ["O", 0.7335, 0.1303, 0.8248], ["O", 0.6875, 0.3195, 0.4185], ["O", 0.4855, 0.2704, 0.9444], ["O", 0.7369, 0.3776, 0.6804], ["Mg", 0.4009, 0.4203, 0.8839], ["Y", 0.5953, 0.4145, 0.0764], ["Mg", 0.8584, 0.3792, 0.0524], ["Y", 0.7133, 0.8096, 0.5428], ["O", 0.5678, 0.5238, 0.2412], ["O", 0.5546, 0.8334, 0.6476], ["O", 0.1753, 0.5418, 0.0994], ["Y", 0.462, 0.874, 0.3232], ["O", 0.1797, 0.2304, 0.8726], ["O", 0.8009, 0.4581, 0.1891], ["O", 0.6355, 0.6728, 0.4256], ["O", 0.9541, 0.4787, 0.9582], ["O", 0.6921, 0.2423, 0.1411], ["Mg", 0.3532, 0.1424, 0.9144], ["Mg", 0.7816, 0.3063, 0.2786], ["Mg", 0.0219, 0.1678, 0.2077], ["Y", 0.1174, 0.3732, 0.9967], ["O", 0.0833, 0.3618, 0.5263], ["O", 0.088, 0.5607, 0.375], ["O", 0.5316, 0.0628, 0.2704], ["O", 0.5716, 0.846, 0.8855], ["O", 0.7904, 0.9135, 0.6957], ["O", 0.2539, 0.5094, 0.6093], ["Mg", 0.2721, 0.617, 0.9761], ["Mg", 0.1735, 0.0146, 0.7241], ["O", 0.2978, 0.9541, 0.2694], ["O", 0.119, 0.7784, 0.1375], ["Mg", 0.973, 0.436, 0.3909], ["Y", 0.5047, 0.3483, 0.3625], ["Y", 0.0086, 0.6566, 0.0247], ["Y", 0.9462, 0.8317, 0.7862], ["Y", 0.7921, 0.1179, 0.0191], ["Y", 0.1914, 0.3441, 0.7035], ["O", 0.4101, 0.5106, 0.0352], ["O", 0.3874, 0.7123, 0.2226]]}, "run_times": ["r²SCAN and HSE06 on the channel's crystal in our DFT code (4 atoms): 11 s on 16 vCPUs (Intel Xeon).", "melt, quench and vibrations of the glass with PET-MAD, 6 runs (108 atoms): 1,832 to 1,926 s each on 4 vCPUs (AMD EPYC).", "r²SCAN relaxation of the glass in our DFT code, 6 runs (108 atoms): 109 to 269 s each on 16 vCPUs (AMD EPYC, Intel Xeon).", "levels of the glass in our DFT code, once with HSE06 and twice with dielectric-dependent PBE0, 6 runs (108 atoms): 342 to 834 s each on 16 vCPUs (AMD EPYC, Intel Xeon).", "melt and quench of the insulator on the channel with PET-MAD, 10 runs (292 atoms): 548 to 1,705 s each on 16 vCPUs (AMD EPYC, Intel Xeon).", "r²SCAN relaxation of the stack in our DFT code, 10 runs (382 atoms): 461 to 1,445 s each on 16 vCPUs (Intel Xeon)."]}